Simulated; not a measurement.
{"property": "hyperfine couplings of a paramagnetic defect, as ESR and ENDOR would see them", "host": "wurtzite AlN", "formula": "AlN", "defect": "Ge on a site of Al next to S on a site of N", "symbol": "Ge_Al–S_N", "charge": 1, "spin_S": "1/2", "method": "Every coupling is calculated by DFT, and not measured, in the plane-wave PAW program VASP 6.6.1 (a patched build), with the tensors as in Szász, Hornos, Marsman and Gali (Phys. Rev. B 88, 075202). Each is under its method's name: the screened hybrid HSE06; DD-PBE0, an unscreened hybrid with a share of 1/ε∞ = 0.236 of exact exchange (with ε∞ from r²SCAN in our DFT code); the meta-GGA r²SCAN; or the GGA PBEsol. With less exact exchange a trapped carrier tends to spread further. The cell has 160 sites, on r²SCAN's lattice from our DFT code, with the Γ point alone, a cutoff of 400 eV and the PAW files Al_GW, Ge_d_GW, N and S_GW. The starting structure and the spin came from an earlier search over sites, shapes and spins, in r²SCAN and HSE06 in our DFT code. HSE06 relaxed it at that spin, aiming at forces under 0.05 eV/Å. Each method was then made self-consistent at that one structure and spin, from HSE06's orbitals. To show the one k-point's error, which is probably smaller in the hybrids, PBEsol was also run on a 2×2×2 Monkhorst–Pack mesh. The contact term includes VASP's perturbative term for the core's polarisation at N, which VASP finds with a GGA's potential in every method. It leaves out the frozen core's polarisation at Al, Ge and S. The calculation is scalar-relativistic, with no spin–orbit coupling, and so has no g shift and no orbital term. It has no vibrations either. Nuclear spins, moments and abundances are from EasySpin's table, after Stone (IAEA INDC(NDS)-0658 and 0650).", "lab_check": "For nuclei other than transition-metal guests' own, the method passed its check against 73 measured couplings of 45 centres: HSE06's median error in a coupling's size was 7%, with 65 within 30%. DD-PBE0's was 7%, r²SCAN's 10% and PBEsol's 19%. HSE06's median error in 16 measured quadrupole couplings' sizes was 8%, and 58 of 71 centres had the point group of their source's model. Signs weren't checked, and many of the measured values were read from abstracts or from others' tables. Another 8 measured centres have no finished calculation.", "known_error": "In tests in HSE06 on a few centres, the largest coupling of the atom with the most spin changed by up to 7% in a cell twice as large (5 centres, in SiC, AlN, Si₃N₄ and HfO₂), by up to 3% with a higher cutoff and finer grids (9 centres), and by under 1% when relaxed further (10). In the first two of those tests, weaker couplings changed by up to 11% and 6%. All of those were at the Γ point. For five more centres in smaller cells of InGaZnO₄, In₂O₃ and ZnO, three of them at a mean-value point, the higher cutoff and finer grids changed none by over 4%. In narrower gaps the spin reaches further, and the errors are larger: for Se⁺ in Si, in PBEsol, 512 sites on a mesh changed the nearest Si's coupling by about 20%, and a weaker one by over a factor of two. Each PAW file was tested on a few small radicals or free ions, against all-electron X2C in PySCF in the same functional, with the coupling's operator by our own code. Each isotope below has VASP's error in a for the worst test with s-like spin, and for the worst with pure p or d spin, whose a comes from polarisation alone, where there was such a test. Those errors are percentages of the all-electron HSE06 value, and a positive one lies on the side away from zero. With p or d spin, much of r²SCAN's and PBEsol's difference from HSE06 in a is this error in the core's treatment, so b and the atoms' spins compare the functionals more fairly. The field gradients weren't tested in that way. Quadrupole couplings of B, Zn, Ga, Ge and In may be somewhat off. Searching 61 defects again, with three times the random moves, found a lower state at 7 of their 183 stable charges (4%).", "definitions": "Couplings are for H = S·A·I, with the state's whole spin S, and include the sign of the isotope's magnetic moment. The isotropic part a is the contact term. The axial part b is half of the dipolar principal value of largest size, so an axial tensor has a + 2b along its axis and a − b across it. At g = 2, 28.0 MHz splits a line by 1 mT. Vzz is the electric field gradient's principal value of largest size, and η is |Vxx − Vyy|/|Vzz|. In the methods other than HSE06, b and Vzz are from the principal values whose axes lie nearest to HSE06's. An atom's spin is the net spin, in electrons, of all the space that is nearer to it than to any other atom, so a vacancy's is shared among its neighbours. The parts by angular momentum are those within its PAW sphere, which misses much of a diffuse orbital and can take in some of a neighbour's. Places are in Å from the defect's middle. They and the axes are in the Cartesian frame of the primitive cell below. A small v is a vacancy.", "notes": ["In the search this charge was never the lowest, at any Fermi level in the gap, so it would be seen only out of equilibrium, as after light or irradiation.", "The quadrupole coupling of Al may be somewhat too small, through its PAW file."], "structure_in_HSE06": {"in_words": "One Ge lies 0.58 Å from a 4-fold site of Al, with 3 N at 1.90 to 1.91 Å and 1 S at 2.34 Å. One S lies on a 4-fold site of N, with 3 Al at 2.23 to 2.27 Å and 1 Ge at 2.34 Å. Those two atoms are 2.34 Å apart.", "atoms_as_element_x_y_z_spin": ["Ge -0.96 -0.55 0.39 0.34", "S 0.96 0.55 -0.39 0.00", "N -2.11 0.70 -0.46 0.12", "N -0.45 -2.18 -0.46 0.12", "N -0.48 -0.28 2.22 0.10", "Al 2.84 -0.41 0.30 0.00", "Al 1.06 2.67 0.30 0.00", "Al 1.06 0.61 -2.66 0.00"]}, "spin_on_all_atoms_by_element": {"HSE06": {"Al": 0.17, "Ge": 0.34, "N": 0.49, "S": 0.0}, "DD-PBE0": {"Al": 0.17, "Ge": 0.34, "N": 0.49, "S": 0.0}, "r²SCAN": {"Al": 0.16, "Ge": 0.34, "N": 0.5, "S": -0.01}, "PBEsol": {"Al": 0.19, "Ge": 0.31, "N": 0.5, "S": 0.0}, "PBEsol on the mesh": {"Al": 0.18, "Ge": 0.32, "N": 0.5, "S": 0.0}}, "isotopes": {"⁷³Ge": {"I": "9/2", "γ/2π_MHz/T": -1.49, "Q_barn": -0.19, "natural_abundance_percent": 7.73, "tests_on_radicals": {"with s-like spin": {"all_electron_a_in_HSE06_MHz": -209, "VASP's_error_percent": {"HSE06": -3, "r²SCAN": -4, "PBEsol": 0}}, "with pure p spin": {"all_electron_a_in_HSE06_MHz": -60.2, "VASP's_error_percent": {"HSE06": -12, "r²SCAN": -18, "PBEsol": 1}}, "VASP's_error_in_b_in_HSE06_percent": -1}}, "³³S": {"I": "3/2", "γ/2π_MHz/T": 3.272, "Q_barn": -0.0678, "natural_abundance_percent": 0.76, "tests_on_radicals": {"with s-like spin": {"all_electron_a_in_HSE06_MHz": 230, "VASP's_error_percent": {"HSE06": 1, "r²SCAN": -3, "PBEsol": 3}}, "with pure p spin": {"all_electron_a_in_HSE06_MHz": 34.3, "VASP's_error_percent": {"HSE06": -1, "r²SCAN": -18, "PBEsol": 18}}, "VASP's_error_in_b_in_HSE06_percent": 0}}, "¹⁴N": {"I": "1", "γ/2π_MHz/T": 3.078, "Q_barn": 0.02044, "natural_abundance_percent": 99.632, "tests_on_radicals": {"with s-like spin": {"all_electron_a_in_HSE06_MHz": 127, "VASP's_error_percent": {"HSE06": 2, "r²SCAN": 13, "PBEsol": 5}}, "with pure p spin": {"all_electron_a_in_HSE06_MHz": 26.2, "VASP's_error_percent": {"HSE06": 6, "r²SCAN": 67, "PBEsol": 22}}, "VASP's_error_in_b_in_HSE06_percent": 3}}, "²⁷Al": {"I": "5/2", "γ/2π_MHz/T": 11.103, "Q_barn": 0.1466, "natural_abundance_percent": 100.0, "tests_on_radicals": {"with s-like spin": {"all_electron_a_in_HSE06_MHz": 640, "VASP's_error_percent": {"HSE06": -1, "r²SCAN": -5, "PBEsol": 0}}, "with pure p spin": {"all_electron_a_in_HSE06_MHz": -118, "VASP's_error_percent": {"HSE06": 4, "r²SCAN": 11, "PBEsol": -4}}, "VASP's_error_in_b_in_HSE06_percent": 0}}}, "about_the_shells": "No symmetry was imposed on the runs. The approximate point group has those of the crystal's operations that keep the nearby atoms within 0.07 Å (0.2 Å in a flexible network, if its bonds match), and the main spins and their couplings within 15%, in HSE06 or on a mesh if one was run. Spins and tensors are averaged over it, since the supercell and its k-point often have less symmetry than the defect. Where they split like nuclei by more than that, the group found is too low. A shell is the nuclei of one element that lie about as far from the defect's middle and whose principal values match within about 5% of the largest, by symmetry or by chance. Its values are their mean, and its place, neighbours and axis are those of one of them. Only the defect's own atoms, those with the most spin and the most strongly coupled are given, and none that lies nearly as close to the defect's image in the next cell. The values are for one frozen structure, whose spin can be gathered on fewer atoms than ESR finds. A real centre that hops or tunnels between like distortions shows their average, and one on another of the host's sites may differ.", "approximate_point_group": "Cs", "shells": [{"nucleus": "⁷³Ge", "count": 1, "role": "the defect's own and the one with the most spin in HSE06", "place_Å": "-0.96 -0.55 0.39", "neighbours": "3 N at 1.90 to 1.91 Å and 1 S at 2.34 Å", "spin_on_each_atom": {"HSE06": 0.345, "DD-PBE0": 0.343, "r²SCAN": 0.34, "PBEsol": 0.313, "PBEsol on the mesh": 0.322}, "spin_in_its_sphere_in_HSE06": {"s": 0.085, "p": 0.121, "d": 0.027}, "isotropic_a_MHz": {"HSE06": -310, "DD-PBE0": -309, "r²SCAN": -312, "PBEsol": -322, "PBEsol on the mesh": -325}, "axial_b_MHz": {"HSE06": -17.5, "DD-PBE0": -17.4, "r²SCAN": -17.3, "PBEsol": -14.3, "PBEsol on the mesh": -14.8}, "principal_values_in_HSE06_MHz": [-345, -293, -293], "axis_of_b_in_HSE06": "0.82 0.47 -0.32", "quadrupole_coupling_eQVzz/h_MHz": {"HSE06": 7.35, "DD-PBE0": 7.5, "r²SCAN": 6.68, "PBEsol": 9.78, "PBEsol on the mesh": 8.32}, "η_in_HSE06": 0.89}, {"nucleus": "³³S", "count": 1, "role": "the defect's own", "place_Å": "0.96 0.55 -0.39", "from_the_nearest_atom_with_the_most_spin_Å": 2.34, "neighbours": "3 Al at 2.23 to 2.27 Å and 1 Ge at 2.34 Å", "spin_on_each_atom": {"HSE06": -0.004, "DD-PBE0": -0.004, "r²SCAN": -0.006, "PBEsol": -0.004, "PBEsol on the mesh": -0.003}, "spin_in_its_sphere_in_HSE06": {"p": -0.003}, "isotropic_a_MHz": {"HSE06": -0.62, "DD-PBE0": -0.6, "r²SCAN": -1.98, "PBEsol": -1.23, "PBEsol on the mesh": 0.18}, "axial_b_MHz": {"HSE06": -0.33, "DD-PBE0": -0.32, "r²SCAN": -0.51, "PBEsol": -0.25, "PBEsol on the mesh": -0.26}, "principal_values_in_HSE06_MHz": [-1.27, -0.34, -0.26], "axis_of_b_in_HSE06": "0.85 0.49 -0.21", "quadrupole_coupling_eQVzz/h_MHz": {"HSE06": -6.04, "DD-PBE0": -6.05, "r²SCAN": -6.23, "PBEsol": -6.31, "PBEsol on the mesh": -6.42}, "η_in_HSE06": 0.03}, {"nucleus": "¹⁴N", "count": 2, "place_Å": "-0.45 -2.18 -0.46", "from_the_nearest_atom_with_the_most_spin_Å": 1.9, "neighbours": "3 Al at 1.88 to 1.92 Å and 1 Ge at 1.90 Å", "spin_on_each_atom": {"HSE06": 0.124, "DD-PBE0": 0.124, "r²SCAN": 0.128, "PBEsol": 0.122, "PBEsol on the mesh": 0.123}, "spin_in_its_sphere_in_HSE06": {"s": 0.016, "p": 0.077}, "isotropic_a_MHz": {"HSE06": 48.1, "DD-PBE0": 48.2, "r²SCAN": 52.0, "PBEsol": 47.8, "PBEsol on the mesh": 45.3}, "core's_part_of_a_in_HSE06_MHz": -5.26, "axial_b_MHz": {"HSE06": 6.02, "DD-PBE0": 6.05, "r²SCAN": 6.26, "PBEsol": 5.7, "PBEsol on the mesh": 5.81}, "principal_values_in_HSE06_MHz": [60.2, 42.3, 42.0], "axis_of_b_in_HSE06": "-0.54 0.64 0.55", "quadrupole_coupling_eQVzz/h_MHz": {"HSE06": 1.7, "DD-PBE0": 1.7, "r²SCAN": 1.7, "PBEsol": 1.65, "PBEsol on the mesh": 1.62}, "η_in_HSE06": 0.2}, {"nucleus": "¹⁴N", "count": 1, "place_Å": "-0.48 -0.28 2.22", "from_the_nearest_atom_with_the_most_spin_Å": 1.91, "neighbours": "3 Al at 1.89 to 1.91 Å and 1 Ge at 1.91 Å", "spin_on_each_atom": {"HSE06": 0.095, "DD-PBE0": 0.096, "r²SCAN": 0.098, "PBEsol": 0.096, "PBEsol on the mesh": 0.097}, "spin_in_its_sphere_in_HSE06": {"s": 0.014, "p": 0.057}, "isotropic_a_MHz": {"HSE06": 41.1, "DD-PBE0": 41.2, "r²SCAN": 44.1, "PBEsol": 43.0, "PBEsol on the mesh": 40.3}, "core's_part_of_a_in_HSE06_MHz": -3.72, "axial_b_MHz": {"HSE06": 4.48, "DD-PBE0": 4.5, "r²SCAN": 4.67, "PBEsol": 4.29, "PBEsol on the mesh": 4.46}, "principal_values_in_HSE06_MHz": [50.1, 36.8, 36.5], "axis_of_b_in_HSE06": "0.47 0.27 0.84", "quadrupole_coupling_eQVzz/h_MHz": {"HSE06": 1.74, "DD-PBE0": 1.74, "r²SCAN": 1.75, "PBEsol": 1.7, "PBEsol on the mesh": 1.64}, "η_in_HSE06": 0.28}, {"nucleus": "²⁷Al", "count": 1, "place_Å": "1.11 0.64 2.71", "from_the_nearest_atom_with_the_most_spin_Å": 3.33, "neighbours": "4 N at 1.89 to 1.90 Å", "spin_on_each_atom": {"HSE06": 0.014, "DD-PBE0": 0.014, "r²SCAN": 0.014, "PBEsol": 0.015, "PBEsol on the mesh": 0.015}, "spin_in_its_sphere_in_HSE06": {"s": 0.004, "p": 0.005, "d": 0.001}, "isotropic_a_MHz": {"HSE06": 33.4, "DD-PBE0": 33.6, "r²SCAN": 34.7, "PBEsol": 38.0, "PBEsol on the mesh": 33.7}, "axial_b_MHz": {"HSE06": 2.48, "DD-PBE0": 2.49, "r²SCAN": 2.53, "PBEsol": 2.39, "PBEsol on the mesh": 2.53}, "principal_values_in_HSE06_MHz": [38.4, 31.0, 30.8], "axis_of_b_in_HSE06": "0.86 0.50 0.08", "quadrupole_coupling_eQVzz/h_MHz": {"HSE06": 1.33, "DD-PBE0": 1.33, "r²SCAN": 1.3, "PBEsol": 1.31, "PBEsol on the mesh": 1.26}, "η_in_HSE06": 0.2}, {"nucleus": "²⁷Al", "count": 2, "place_Å": "-2.03 -4.77 2.69", "from_the_nearest_atom_with_the_most_spin_Å": 4.92, "neighbours": "4 N at 1.88 to 1.90 Å", "spin_on_each_atom": {"HSE06": 0.005, "DD-PBE0": 0.005, "r²SCAN": 0.005, "PBEsol": 0.005, "PBEsol on the mesh": 0.005}, "spin_in_its_sphere_in_HSE06": {"s": 0.002, "p": 0.002}, "isotropic_a_MHz": {"HSE06": 16.4, "DD-PBE0": 16.5, "r²SCAN": 17.2, "PBEsol": 18.7, "PBEsol on the mesh": 16.9}, "axial_b_MHz": {"HSE06": 1.0, "DD-PBE0": 1.01, "r²SCAN": 1.02, "PBEsol": 0.91, "PBEsol on the mesh": 1.01}, "principal_values_in_HSE06_MHz": [18.4, 15.4, 15.3], "axis_of_b_in_HSE06": "-0.06 0.97 -0.21", "quadrupole_coupling_eQVzz/h_MHz": {"HSE06": 1.75, "DD-PBE0": 1.75, "r²SCAN": 1.73, "PBEsol": 1.67, "PBEsol on the mesh": 1.65}, "η_in_HSE06": 0.14}, {"nucleus": "²⁷Al", "count": 2, "place_Å": "-3.61 -0.30 0.21", "from_the_nearest_atom_with_the_most_spin_Å": 2.67, "neighbours": "4 N at 1.88 to 1.92 Å", "spin_on_each_atom": {"HSE06": 0.046, "DD-PBE0": 0.046, "r²SCAN": 0.042, "PBEsol": 0.043, "PBEsol on the mesh": 0.044}, "spin_in_its_sphere_in_HSE06": {"s": -0.001, "p": 0.003, "d": 0.007}, "isotropic_a_MHz": {"HSE06": -13.0, "DD-PBE0": -12.5, "r²SCAN": -14.5, "PBEsol": -6.08, "PBEsol on the mesh": -5.51}, "axial_b_MHz": {"HSE06": 2.98, "DD-PBE0": 2.99, "r²SCAN": 2.75, "PBEsol": 2.88, "PBEsol on the mesh": 2.98}, "principal_values_in_HSE06_MHz": [-16.0, -16.0, -7.01], "axis_of_b_in_HSE06": "0.86 -0.40 0.30", "quadrupole_coupling_eQVzz/h_MHz": {"HSE06": -2.74, "DD-PBE0": -2.74, "r²SCAN": -2.64, "PBEsol": -2.68, "PBEsol on the mesh": -2.74}, "η_in_HSE06": 0.89}, {"nucleus": "²⁷Al", "count": 2, "place_Å": "-2.04 2.46 0.21", "from_the_nearest_atom_with_the_most_spin_Å": 3.21, "neighbours": "4 N at 1.87 to 1.90 Å", "spin_on_each_atom": {"HSE06": 0.009, "DD-PBE0": 0.009, "r²SCAN": 0.009, "PBEsol": 0.01, "PBEsol on the mesh": 0.01}, "spin_in_its_sphere_in_HSE06": {"s": 0.001, "p": 0.002, "d": 0.002}, "isotropic_a_MHz": {"PBEsol": 16.9, "PBEsol on the mesh": 12.4}, "axial_b_MHz": {"HSE06": 1.37, "DD-PBE0": 1.38, "r²SCAN": 1.42, "PBEsol": 1.36, "PBEsol on the mesh": 1.41}, "principal_values_in_HSE06_MHz": [15.6, 11.8, 11.3], "axis_of_b_in_HSE06": "0.12 0.63 0.77", "quadrupole_coupling_eQVzz/h_MHz": {"HSE06": -1.79, "DD-PBE0": -1.8, "r²SCAN": -1.74, "PBEsol": -1.77, "PBEsol on the mesh": -1.69}, "η_in_HSE06": 0.52}], "agreement_between_methods": {"about": "Each is against HSE06. The overlap is 1 − Σ|s − s′|/Σ(|s| + |s′|) over all atoms, and is 1 where their spins are the same. The counts and the mean are over the shells above that have a principal value of 5 MHz or more in HSE06, and the mean is of the changes' sizes, in the principal value whose axis lies nearest to that of HSE06's largest. DD-PBE0 has nearly HSE06's share of exact exchange in this host, so their agreement is little test.", "DD-PBE0": {"overlap_of_the_atoms'_spins": 1.0, "shells_with_the_same_sign_of_a": "7 of 7", "same_strongest_shell": true, "mean_change_in_the_largest_principal_value_percent": 1}, "r²SCAN": {"overlap_of_the_atoms'_spins": 0.98, "shells_with_the_same_sign_of_a": "7 of 7", "same_strongest_shell": true, "mean_change_in_the_largest_principal_value_percent": 5}, "PBEsol": {"overlap_of_the_atoms'_spins": 0.95, "shells_with_the_same_sign_of_a": "7 of 7", "same_strongest_shell": true, "mean_change_in_the_largest_principal_value_percent": 14}}, "host_crystal": {"space_group": "P6_3mc", "primitive_cell_Å": ["3.1071 0.0000 0.0000", "-1.5536 2.6908 0.0000", "0.0000 0.0000 4.9789"], "supercell_matrix": [[-4, 0, 0], [1, -2, 2], [2, 5, 0]], "nearest_image_Å": 12.4}, "run_times": ["a rough start in PBEsol or PBEsol+U, an HSE06 relaxation, and the couplings in HSE06 and then in the three other methods, and in PBEsol on a mesh, in VASP (160 atoms): 2,988 s on 16 vCPUs (AMD EPYC)."]}